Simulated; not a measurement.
{"material": "amorphous Ta₂O₅", "defect": "Nb in place of Ta", "method": "These results are calculated by density functional theory, in the hybrid HSE06 unless a key names another functional. The film is modelled by 6 periodic cells, with no surface, which were chosen from 8 for a low energy and a wide gap. First the learned potential PET-MAD-S 1.6 quenched them from the melt at about 70 K/ps, with springs to keep hot anions from pairing. r²SCAN then aged each by keeping whichever of over 100 local disturbances lowered it, and r²SCAN+rVV10 relaxed it to zero stress. Plain r²SCAN then relaxed its atoms once more. Each site is a random Ta atom of a cell. The film only relaxes about the defect, and isn't melted or annealed with it, so an impurity that was there during growth may be bonded otherwise. Our plane-wave PAW DFT code relaxed each charge at fixed volume and spin, first in r²SCAN (500 eV) from distorted starts and from the neighbouring charges' structures, and then in HSE06 (450 eV) from the best of those, at Γ. Spin–orbit coupling and zero-point motion are left out. Charged cells have Kumagai and Oba's correction, and vertical levels that of Gake et al., both in our own code, with the film's dielectric constants from perturbation theory in r²SCAN, at Γ in one to three of its cells.", "known_error": "In our tests, mostly on vacancies, H and main-group guests in oxides and nitrides, a site's thermodynamic level in HSE06 moved by 0.05 eV in VASP at the same structures (root mean square), by 0.2 in a cell four times as large, and by 0.2 with 60% more starts, which moved a mean of six sites by 0.1. Most hardly moved, and a few by 1 eV or more. Those starts moved HSE06's vertical levels by 0.4 eV, and formation energies in both HSE06 and r²SCAN by 0.2, apart from two sites in Si₃N₄. Where we compared them, HSE06's gaps of such cells lay from about 1.5 eV under measured ones (SiO₂ and AlN) to about 1 over (Nb₂O₅), so whether a level near an edge is in a real film's gap isn't settled.", "check_against_measurements": "In HSE06, eleven vertical levels in amorphous oxides were 0.9 eV from measured absorption, photoemission and detrapping energies (root mean square), which misses our bar of 0.6, though an absorption also has the attraction that these leave out. The error in a change was 1.2 eV, against 2.1 for predicting none. HSE06's thermodynamic levels in two silicate glasses failed against redox potentials in melts: under 80% of pairs were in order, and changes were worse than predicting none. A melt compensates each charge and these cells don't, and the errors follow the defect's charge, by about 1 eV for each unit.", "definitions": "A level is the Fermi level at which two relaxed charges are equal in energy, whatever barrier lies between them. A vertical level keeps the atoms of its first charge, and has no attraction between electron and hole. Each method's edges are its own highest filled and lowest empty levels of the same cell with nothing added. They can be tail states, and they and the film's own traps can lie on the miscoordinated atoms that a fast quench leaves. U is the level at which a charge gains an electron less that at which it loses one. It is given only at sites where every carrier is on or beside the defect, and the spin on the Nb changes in both steps with no bond between anions made or broken, so its mean needn't be the difference of the mean levels. A carrier counts as spread if under about half of it lies in a sphere of 15 atoms' volume. So small a cell can't hold a shallow, hydrogen-like state. A state with no unpaired electron is spin-restricted. Each method has its own state of each charge, which is the lowest that it found, except that one with a spread carrier has to be 0.7 eV lower to count, and one with a carrier trapped elsewhere 0.5 eV. Charges that weren't tried can be lower, as the film itself can trap further carriers. A bond is any contact within 0.45 Å of the covalent radii's sum that no third atom bridges at over 80°. Formation energies have the Fermi level at the method's own valence edge, and exchange atoms with bcc Nb and bcc Ta. They leave out what the glass itself gained, where undoing the defect shows a gain. If the Nb held all the change, its formal valence would be the charge plus 5. An atom's spin or share is that in its Voronoi cell.", "charges_tried": ["+1", "0", "−1", "−2"], "site": "5 of 6", "place_angstrom": [8.67, 10.23, 11.2], "bonds_of_the_Ta_that_was_there_in_r2scan": "O at 1.91, O at 1.94, O at 2.03, O at 2.05, O at 2.13, O at 2.13, O at 2.15 Å", "the_host_cells_atoms_by_number_of_bonds_in_r2scan": {"O": {"2": 46, "3": 28, "4": 1}, "Ta": {"5": 4, "6": 22, "7": 4}}, "structure_before_relaxing_made_from_the_r2scan_host": {"lattice_angstrom": [[11.188, -0.169, 0.145], [-0.169, 11.082, -0.002], [0.145, -0.003, 11.201]], "positions_angstrom": {"O1": [6.1, 0.51, 3.44], "O2": [3.11, 2.19, 7.35], "O3": [4.38, 4.87, 0.02], "O4": [6.13, 5.09, 5.58], "O5": [0.82, 10.47, 2.0], "O6": [4.6, 9.61, 4.82], "O7": [9.09, 10.78, 1.97], "O8": [0.57, 0.98, 8.39], "O9": [0.73, 4.13, 7.54], "O10": [9.71, 7.68, 3.4], "O11": [3.5, 2.63, 1.59], "O12": [9.59, 8.35, 9.29], "O13": [4.01, 9.97, 1.25], "O14": [8.76, 10.92, 9.41], "O15": [4.6, 9.09, 10.07], "O16": [3.33, 5.51, 2.93], "O17": [3.1, 0.1, 9.02], "O18": [5.71, 1.5, 1.23], "O19": [4.59, 2.23, 10.13], "O20": [6.05, 4.83, 8.09], "O21": [6.39, 0.8, 9.21], "O22": [9.71, 0.14, 6.88], "O23": [9.81, 6.3, 5.38], "O24": [10.11, 3.0, 6.06], "O25": [3.86, 6.84, 5.2], "O26": [0.37, 4.98, 4.87], "O27": [10.15, 3.55, 3.37], "O28": [6.95, 10.17, 12.5], "O29": [2.79, 3.98, 9.33], "O30": [-0.03, 6.55, 7.56], "O31": [8.14, 2.35, 8.05], "O32": [9.14, 8.61, 0.85], "O33": [0.93, 9.66, 8.52], "O34": [7.57, 3.11, 5.21], "O35": [7.09, 9.66, 7.77], "O36": [0.01, 6.6, 10.35], "O37": [0.49, 1.55, 3.14], "O38": [0.89, 6.17, 2.88], "O39": [8.79, 1.08, 3.94], "O40": [1.52, 7.44, 5.15], "O41": [5.89, 5.18, 2.36], "O42": [2.36, 9.25, 3.44], "O43": [8.45, 7.59, 7.0], "O44": [1.82, 1.86, 10.88], "O45": [2.09, 7.64, 9.39], "O46": [1.74, 10.23, 5.74], "O47": [2.69, 7.3, 1.06], "O48": [7.92, 6.28, 9.79], "O49": [4.79, 10.83, 7.16], "O50": [7.19, 0.45, 6.14], "O51": [6.9, 3.79, 10.48], "O52": [0.43, 8.21, 1.3], "O53": [1.65, 4.66, 0.56], "O54": [2.71, 4.32, 5.5], "O55": [5.72, 6.98, 11.16], "O56": [10.16, 5.57, 1.59], "O57": [7.99, 1.14, 0.3], "O58": [3.09, 0.8, 3.71], "O59": [7.5, 2.82, 2.52], "O60": [0.53, 1.07, 5.44], "O61": [8.24, 5.35, 3.58], "O62": [7.25, 9.03, 10.39], "O63": [5.06, 3.07, 3.88], "O64": [3.33, 8.65, 7.23], "O65": [7.87, 9.23, 5.02], "O66": [10.68, -0.37, -0.19], "O67": [5.18, 7.85, 2.11], "O68": [5.91, 7.12, 8.54], "O69": [3.61, 5.64, 7.52], "O70": [5.64, 2.48, 7.24], "O71": [10.62, 9.77, 4.23], "O72": [2.04, 9.85, 10.88], "O73": [10.64, 8.9, 6.71], "O74": [8.71, 4.79, 7.34], "O75": [5.92, 7.94, 6.22], "Ta76": [4.54, 1.67, 2.87], "Ta77": [6.48, 2.0, 10.72], "Ta78": [6.83, 4.14, 3.71], "Ta79": [2.9, 3.38, -0.1], "Ta80": [3.0, 8.69, 5.35], "Ta81": [2.57, 3.99, 7.44], "Ta82": [1.21, 0.3, 10.06], "Ta83": [7.77, 7.99, 8.67], "Ta84": [10.18, 5.46, 3.55], "Ta85": [0.65, 6.26, 0.85], "Ta86": [8.11, 0.46, 7.83], "Ta87": [3.06, 9.19, 9.05], "Ta88": [5.53, 8.94, 0.55], "Ta89": [11.35, 10.69, 7.07], "Ta90": [5.21, 6.3, 6.72], "Ta91": [6.24, 5.57, 9.9], "Ta92": [4.51, 6.12, 1.58], "Ta93": [7.18, 3.6, 6.96], "Ta94": [10.26, 9.18, 2.29], "Ta95": [4.57, 1.22, 8.19], "Ta96": [10.3, 2.02, 4.45], "Ta97": [7.61, 0.88, 2.38], "Ta98": [10.47, 4.8, 6.7], "Ta99": [0.14, 7.77, 8.89], "Ta100": [9.44, 8.26, 5.37], "Ta101": [1.36, 0.01, 3.9], "Ta102": [2.2, 5.79, 4.43], "Ta103": [6.16, 9.85, 5.91], "Ta104": [2.3, 9.15, 1.49], "Nb105": [8.67, 10.23, 11.2]}}, "gap_in_hse06_ev": 4.89, "gap_in_r2scan_ev": 3.77, "levels": [{"charges": "+1/0", "above_valence_edge_in_hse06_ev": 0.75, "below_conduction_edge_in_hse06_ev": 4.14, "above_valence_edge_in_r2scan_ev": 0.08, "notes_on_hse06": ["Here the spin changes on the atoms beside the Nb, and hardly on the Nb itself."]}, {"charges": "0/−1", "above_valence_edge_in_hse06_ev": 4.34, "below_conduction_edge_in_hse06_ev": 0.55, "above_valence_edge_in_r2scan_ev": 3.58}, {"charges": "−1/−2", "above_valence_edge_in_hse06_ev": 4.64, "below_conduction_edge_in_hse06_ev": 0.24, "above_valence_edge_in_r2scan_ev": 3.81}], "vertical_levels": [{"from_charge": "+1", "to_charge": "0", "above_valence_edge_in_hse06_ev": 2.51, "below_conduction_edge_in_hse06_ev": 2.38}, {"from_charge": "−1", "to_charge": "0", "above_valence_edge_in_hse06_ev": 3.26, "below_conduction_edge_in_hse06_ev": 1.63}, {"from_charge": "−2", "to_charge": "−1", "above_valence_edge_in_hse06_ev": 3.64, "below_conduction_edge_in_hse06_ev": 1.25}], "u_by_charge_in_hse06_ev": {"−1": 0.31}, "states_in_hse06": [{"charge": "+1", "unpaired_electrons": 1, "carriers": "on or beside the defect", "lowest_of_the_charges_tried_at_fermi_levels": "below 0.75 eV", "formation_energy_in_r2scan_ev": 0.57, "correction_included_in_hse06_ev": 0.06, "bonds_of_the_added_Nb": "O at 1.82, O at 2.01, O at 2.03, O at 2.04, O at 2.05, O at 2.19, O at 2.19 Å", "atoms_with_most_spin": [{"atom": "O32", "spin": 0.67, "from_the_added_atom_angstrom": 2.0, "bonds": "Ta at 2.00, Nb at 2.05 Å"}, {"atom": "O7", "spin": 0.32, "from_the_added_atom_angstrom": 2.2, "bonds": "Ta at 1.98, Ta at 2.15, Nb at 2.19 Å"}], "other_minima": [{"uncorrected_energy_over_this_in_hse06_ev": 0.15, "unpaired_electrons": 1}], "unpaired_electrons_tried_in_either_method": [1], "starts": {"HSE06": 4, "r²SCAN": 8}, "largest_force_ev_per_angstrom": 0.038, "relaxed_positions_of_atoms_that_moved_over_0.15_angstrom": {"O7": [9.01, 10.61, 2.0], "O32": [8.98, 8.69, 1.03]}}, {"charge": "0", "unpaired_electrons": 0, "lowest_of_the_charges_tried_at_fermi_levels": "above 0.75 eV and below 4.34 eV", "formation_energy_in_r2scan_ev": 0.65, "bonds_of_the_added_Nb": "O at 1.88, O at 1.90, O at 2.03, O at 2.07, O at 2.12, O at 2.13, O at 2.17 Å", "unpaired_electrons_tried_in_either_method": [0], "starts": {"HSE06": 1, "r²SCAN": 8}, "largest_force_ev_per_angstrom": 0.041}, {"charge": "−1", "unpaired_electrons": 1, "carriers": "on or beside the defect", "lowest_of_the_charges_tried_at_fermi_levels": "above 4.34 eV and below 4.64 eV", "formation_energy_in_r2scan_ev": 4.23, "correction_included_in_hse06_ev": 0.07, "bonds_of_the_added_Nb": "O at 1.96, O at 2.01, O at 2.07, O at 2.09, O at 2.12, O at 2.20, O at 2.25, O at 2.74 Å", "atoms_with_most_spin": [{"atom": "Nb105", "spin": 0.64}], "unpaired_electrons_tried_in_either_method": [1], "starts": {"HSE06": 1, "r²SCAN": 8}, "largest_force_ev_per_angstrom": 0.025, "relaxed_positions_of_atoms_that_moved_over_0.15_angstrom": {"O32": [8.98, 8.48, 1.03]}}, {"charge": "−2", "unpaired_electrons": 0, "carriers": "on or beside the defect", "lowest_of_the_charges_tried_at_fermi_levels": "above 4.64 eV", "formation_energy_in_r2scan_ev": 8.04, "correction_included_in_hse06_ev": 0.26, "bonds_of_the_added_Nb": "O at 2.00, O at 2.03, O at 2.04, O at 2.08, O at 2.17, O at 2.24, O at 2.43, O at 2.65 Å", "other_minima": [{"uncorrected_energy_over_this_in_hse06_ev": -0.06, "unpaired_electrons": 2, "carriers": "some trapped elsewhere in the film"}, {"uncorrected_energy_over_this_in_hse06_ev": 0.21, "unpaired_electrons": 0}], "unpaired_electrons_tried_in_either_method": [0, 2], "starts": {"HSE06": 3, "r²SCAN": 12}, "largest_force_ev_per_angstrom": 0.008, "relaxed_positions_of_atoms_that_moved_over_0.15_angstrom": {"O10": [9.77, 7.55, 3.49], "O12": [9.62, 8.36, 9.49], "O32": [8.72, 8.39, 1.22], "O43": [8.53, 7.64, 7.12], "O66": [10.69, -0.16, -0.28], "Ta94": [10.12, 9.12, 2.24], "Nb105": [8.81, 10.07, 11.34]}}]}